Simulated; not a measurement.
{"formula": "Sr5Nb4O15", "space_group": "P-3c1", "property": "the electronic and static permittivities, Born charges and optical vibrations at Γ", "method": {"name": "the dielectric response, starting from the crystal as relaxed in RPBE", "program": "our DFT code", "run_in": "RPBE", "as_run": ["Our DFT code calculated the response to a field and the vibrations at Γ by perturbation theory in RPBE, for the relaxed crystal."], "by_quantity": ["birefringence: RPBE, of the electrons alone, at long wavelengths; in size", "refractive index: RPBE, of the electrons alone, at long wavelengths"], "in_general": "Perturbation theory gives the electronic permittivity and, except in most magnets, the Born charges. Where it can't take the ground state's functional, another stands in. Harmonic vibrations give the ions' part. Against measurements, r²SCAN's electronic permittivity was typically 5% off (HSE06's 2%), at worst 31% high or 66% low, and the top frequency 3%. Across 120 crystals, r²SCAN's static permittivity was typically 4% off below 20, and 21% above. Our DFT code gives the electrons' response and force constants. A repeat uses VASP. Our own scripts take slopes where runs give only forces or Berry phases, impose symmetry and sum rules, find the modes, and apply Gonze and Lee's formulas."}, "notes": ["Our DFT code calculated the response to a field and the vibrations at Γ by perturbation theory in RPBE, for the relaxed crystal."], "caution": "Some of these results are doubtful; see the notes after them.", "values": {"electronic_permittivity": 4.76, "static_permittivity": null, "refractive_index": 2.181, "birefringence": 0.155, "lowest_optical_vibration_at_Γ_in_cm⁻¹": -31, "highest_vibration_at_Γ_without_the_longitudinal_shift_in_cm⁻¹": 798, "highest_vibration_at_Γ_with_the_longitudinal_shift_in_cm⁻¹": 799}, "structure": {"cell": {"a": 5.759, "c": 23.531}, "sites": [["Sr", "2a", 0, 0, 0.25], ["Sr", "4d", "1/3", "2/3", 0.029], ["Sr", "4d", "1/3", "2/3", 0.3573], ["Nb", "4c", 0, 0, 0.0918], ["Nb", "4d", "1/3", "2/3", 0.1977], ["O", "6f", 0.456, 0, 0.25], ["O", "12g", 0.0945, 0.3271, 0.4432], ["O", "12g", 0.1192, 0.3345, 0.6548]], "relaxed_in": "RPBE", "starting_structure": "a measured one from the Crystallography Open Database"}, "notes_on_the_results": {"notes": ["Electronic permittivity ε∞, with the ions held: 4.98 in the plane of a and b and 4.31 along c, with a mean of 4.76. Well below the gap and above the vibrations, the mean gives a refractive index of 2.181, and the birefringence is 0.155, with the lower index for a field along c.", "Born charges in e, as means over directions, with their range over an element's sites: Sr +2.38 to +3.02, Nb +5.86 to +7.28, O −2.96 to −2.36.", "The static permittivity is too unsure to count as a result. A polar vibration, at 31i cm⁻¹, is too near zero to tell whether the crystal would distort, since for such a vibration a real frequency under 37 cm⁻¹ can't be told from an imaginary one. From the electrons and the real vibrations alone, the static permittivity would be 40.5 in the plane of a and b and 34.0 along c, with a mean of 38.3.", "Optical vibrations at Γ, without the longitudinal shift, run from 31i to 798 cm⁻¹, and number 141. Other imaginary ones lie at 28i cm⁻¹. The lowest one's kinetic energy is 81% O and 10% Nb, and the highest one's 97% O. With the field that a long polar wave brings, the highest frequency in any direction is 799 cm⁻¹.", "By site, the lowest vibration's kinetic energy is 70% O1 and 10% O3."], "on_the_method": {"caveats": ["Other imaginary ones lie at 28i cm⁻¹.", "The static permittivity is too unsure to count as a result. A polar vibration, at 31i cm⁻¹, is too near zero to tell whether the crystal would distort, since for such a vibration a real frequency under 37 cm⁻¹ can't be told from an imaginary one."]}}, "run_times": {"this_calculation": ["Our DFT code, RPBE DFPT Γ-point phonons, permittivity and Born charges with their ground state (48 atoms, 36 k-points, further k-points of its own for the field's response): 3.1 min on 16 vCPUs (AMD EPYC)."]}}